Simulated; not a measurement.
{"formula": "Pd3Cu2Zn", "space_group": "P-3m1", "property": "optical response and colour of a metal", "method": {"name": "r²SCAN", "program": "dft", "known_error": "In our tests on 21 metals, its reflectance near 633 nm missed the measured one by 4 percentage points in the median, but by 19 to 28 in copper, TiN and AuAl₂, and in an earlier test by 38 in VN."}, "notes": ["The spectrum is that of independent particles, without local fields or spin–orbit coupling. The free electrons' damping isn't calculated, but taken as 0.1 eV. The transitions between bands are smeared by 0.1 eV, and their lifetimes, which would smooth peaks and dips, are left out.", "A reflectance is a flat surface's at normal incidence, and the colour is that of its mirror reflection in daylight. They and ε are means over polarisations. The film is free-standing and has that mean ε, and the sunlight is AM1.5G. The sphere is far smaller than the wavelength, and a value for a range is a mean over photon energy.", "r²SCAN puts the filled d bands of Cu too high, so any transitions from them begin too low, in a true metal by some tenths of an eV.", "The lowest plasmon is taken as the first energy at which ε₁ rises through zero with an ε₂ under 2, or under 5 if that zero is sharp."], "caution": "The crystal's structure or ground state is in some doubt; see the notes after the results.", "values": {"unscreened_plasma_energy_of_free_electrons_eV": 5.52, "least_unscreened_plasma_energy_over_polarisations_eV": 5.46, "polarisation_of_plasmon_and_onset": "none, as they are those of the mean ε", "lowest_plasmon_eV": null, "interband_onset_eV": null, "reflectance_percent": {"450 nm": 55, "550 nm": 62, "633 nm": 65, "650 nm": 65}, "permittivity_at_633_nm": {"ε1": -10, "ε2": 22}, "interband_ε2": {"0.5 eV": 17, "0.75 eV": 20, "1 eV": 30, "1.25 eV": 32, "1.5 eV": 28, "2 eV": 20, "3 eV": 9.8, "5 eV": 5.2}, "plasmonic_quality_−ε1/ε2_at_633_nm": 0.45, "colour_CIELAB": {"L*": 83, "a*": -1, "b*": 7, "C*": 7}, "sunlight_absorbed_by_an_opaque_piece_percent": 36, "daylight_through_a_10_nm_film_percent": 25, "width_of_hyperbolic_range_eV": 0.0, "absorption_of_a_small_sphere_in_water_um2_per_um3": {"400 to 700 nm": 20, "700 to 1350 nm": 4.8}, "mean_interband_ε2_from_800_to_2500_nm": 26}, "structure": {"cell": {"a": 4.233, "c": 5.184}, "sites": [["Pd", "1a", 0, 0, 0], ["Pd", "2d", "1/3", "2/3", 0.3362], ["Cu", "2d", "1/3", "2/3", 0.8399], ["Zn", "1b", 0, 0, 0.5]], "relaxed_in": "r²SCAN", "starting_structure": "a guess, made by putting other elements into another crystal's structure, and relaxing or resizing it with learned potentials"}, "ground_state": {"method": "r²SCAN", "program": "dft", "energy_above_hull_meV_per_atom": 0, "magnetic_order": "none"}, "notes_on_the_results": {"notes": ["The free electrons' plasma energy is 5.52 eV (5.5 across c and 5.6 along c). The mean ε₁ first rises through zero at 6.75 eV, but with an ε₂ of 3.0 that is too damped to count as a plasmon. With such a loss a zero counts only if its width is under a fifth of its energy, and this one's width is 3.88 eV. The mean ε has no plasmon up to 24 eV.", "Up to 8 eV, the mean ε₂ of the transitions between bands has a local peak of 33 at 1.2 eV. It is already over 1 at 0.3 eV, the lowest energy that is looked at, so no onset is given.", "The absorption of a small sphere of it in water has no strong, clear peak between 0.5 and 5 eV, but rises to 75 μm² per μm³ by 5 eV. The sphere's plasmon needs ε₁ near −3.5 and a small ε₂.", "The remaining notes are on the crystal's structure and ground state.", "Learned potentials relaxed some other structures of this formula and put them higher, and DFT didn't calculate them, so one may still be lower."]}, "run_times": {"this_property": ["r²SCAN single point with independent-particle optics (6 atoms, 900 k-points, 41 empty bands): 43 min on 4 vCPUs (AMD EPYC)."]}}